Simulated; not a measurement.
{"series": "Selective deposition: a molecule's loss from a layer of SiMe₃(NMe₂) [(dimethylamino)trimethylsilane] on a disordered RuO₂ layer on Ru(0001), with 3.8 OH per nm² (a model of ruthenium's native oxide), by each co-reactant", "what_changes": "the co-reactant", "about": "These values are gathered from the members' own records, and the series may have further members that aren't given here. A pair of members is compared in the methods that have both. The methods disagree on it if two put it in opposite orders, each by more than any stated margin, and it's otherwise too close to tell if one is within that margin. Signs are counted likewise. A percentage is null where the mean size is within the margin. Agreement between methods doesn't show that they're right.", "quantities": [{"quantity": "the energy of the fastest reaction's top, from the reactants, in eV", "methods_and_checks": ["Each member is the first loss from one small, full layer, of a molecule from its better-held half (or of the nearest pairs, for a disulfide). A molecule's going back as it came is left out of the losses by heat. Which sorts were searched depends on what lies near those molecules, such as a proton of the face's, so a difference between members may be their packings' doing. A lower path, or another reaction altogether, may exist. Plane-wave PAW DFT on slabs in the DFT code. Learned potentials proposed the structures, r²SCAN+rVV10 converged them, and any other method is a single point on those. Energies have no zero-point terms. The fastest of the searched reactions is taken for each member, by transition-state theory at 250 °C and 10 Pa, so its sort can change along the series. No rate can exceed the gas's collisions with a site. A star marks what is bound to the surface, and an amorphous face is one small patch, whose sites may not be typical. A product can fall back until its by-product leaves, or until a further step uses it up, which is assumed to take a second. An H atom that splits off an arriving molecule on a metal is assumed not to return. This method's transition states missed our check against measurements: r²SCAN+rVV10 put 18 of 19, mostly of small molecules on silicon and metals, lower against the gas than experiments do, and was off by 0.38 eV on average (76% of their mean size, or 3.7 decades in a rate at 250 °C), and rev-vdW-DF2 by 0.30 eV (59%). A second check judged r²SCAN+rVV10's mean errors by pass marks that we fixed beforehand. Its measurements are mostly of small molecules, and its desorptions mostly of weakly bound ones, near 200 K. The 55 free-energy barriers to desorption from metals were 22% off, mostly too high, which passes, but is no better than guessing one value for all (rev-vdW-DF2 was 30% off, mostly too low, and misses). Without Au and Ag r²SCAN+rVV10's error is 32%, which would miss. The 31 on bare oxides and graphite were 18% off, which passes (rev-vdW-DF2 was 29% off, and misses). The 20 prefactors of desorption were 1.5 decades off, mostly too high, which only just passes, but is no better than guessing one value for all. The 16 free-energy barriers to a first reaction on metals were 26% off, mostly too low, which misses (rev-vdW-DF2 was 26% off, mostly too low, and misses). The 14 free-energy barriers to a layer's decomposition on metals were 51% off, mostly too high, which misses, and is no better than guessing one value for all (rev-vdW-DF2 was 50% off, and misses). The worst was four times too high, in a perfect layer that left its fragments no free site, and 3 more layers gave no value. The 10 chances that a precursor reacts at a collision were 4.2 decades off, too high in 8, which misses, and is no better than guessing one value for all (rev-vdW-DF2 was 4.0 decades off, too high in 8, and misses). About half of those references are our estimates from the dose that saturates a face, whereas the calculation is for its best site. The 12 chances that H₂ or CH₄ reacts at a collision with a metal were 1.6 decades off, too high in 12, which passes (rev-vdW-DF2 was 1.0 decades off, too high in 10, and passes). The 43 full layers' densities were 27% off, which misses. On metals the outcome was right for 42 of 43 molecules that react on heating, and 18 of 27 that leave whole, which misses. Another 5 of its slowest cases hadn't ended. No rate was checked for a precursor of Mo, Ru or Hf, on a native oxide, or for any precursor on a layer. These are calculated steps on ideal slabs, and no forecast of whether or where a film grows, even where the methods agree. A rule that we built on such steps called 22 of 50 published cases of selective deposition rightly (44%), where always saying “no selectivity” gets 25."], "members": [{"member": "H₂ [hydrogen]", "note": "C₃H₉OSi* + H₂ → C₃H₁₀OSi + H*. Its top has no imaginary vibration among the atoms that were moved, so it's very flat, or needs more of the face to move. One of its bonds parts where no saddle was located, so its saddle is that of another stage. An estimate of a top's vibrations is raised by 0.07 eV at 500 K, which is the median excess of the calculated ones in like losses. In r²SCAN+rVV10 its products lie 0.63 eV above that top, which can matter more to its rate. The layer is crowded, in that its weakest molecule gains 0.6 eV less than a lone one in r²SCAN+rVV10. Any one molecule's loss can relieve that, so a fast loss may only thin the layer. ", "r²SCAN+rVV10": 0.23, "rev-vdW-DF2": 0.27, "optB88-vdW": 0.24}, {"member": "H₂O [water]", "note": "C₃H₉OSi* + H₂O → C₃H₁₀OSi + OH*. A stretch of its way has no located saddle, and a higher one may lie there. In r²SCAN+rVV10 its products lie 0.41 eV above that top, which can matter more to its rate. The layer is crowded, in that its weakest molecule gains 0.6 eV less than a lone one in r²SCAN+rVV10. Any one molecule's loss can relieve that, so a fast loss may only thin the layer. ", "r²SCAN+rVV10": 0.25, "rev-vdW-DF2": 0.38, "optB88-vdW": 0.34}], "agreement": {"margin": 0.03, "all methods": {"on_each_member's_sign": {"agree": 2, "disagree": 0}, "on_each_pair's_order": {"agree": 0, "disagree": 0, "too_close_to_tell": 1}}, "rev-vdW-DF2 against r²SCAN+rVV10": {"on_each_member's_sign": {"agree": 2, "disagree": 0}, "on_each_pair's_order": {"agree": 0, "disagree": 0, "too_close_to_tell": 1}, "mean_difference": 0.085, "mean_absolute_difference_as_percent_of_the_mean_size": 35.4, "mean_absolute_difference_in_changes_between_members_as_percent_of_their_mean_size": null}, "optB88-vdW against r²SCAN+rVV10": {"on_each_member's_sign": {"agree": 2, "disagree": 0}, "on_each_pair's_order": {"agree": 0, "disagree": 0, "too_close_to_tell": 1}, "mean_difference": 0.05, "mean_absolute_difference_as_percent_of_the_mean_size": 20.8, "mean_absolute_difference_in_changes_between_members_as_percent_of_their_mean_size": null}}}, {"quantity": "the fastest reaction's effective free-energy barrier G at 250 °C and 10 Pa, in eV, such that its rate for a site is (kT/h) exp(−G/kT)", "methods_and_checks": ["Each member is the first loss from one small, full layer, of a molecule from its better-held half (or of the nearest pairs, for a disulfide). A molecule's going back as it came is left out of the losses by heat. Which sorts were searched depends on what lies near those molecules, such as a proton of the face's, so a difference between members may be their packings' doing. A lower path, or another reaction altogether, may exist. Plane-wave PAW DFT on slabs in the DFT code. Learned potentials proposed the structures, r²SCAN+rVV10 converged them, and any other method is a single point on those. Energies have no zero-point terms. The fastest of the searched reactions is taken for each member, by transition-state theory at 250 °C and 10 Pa, so its sort can change along the series. No rate can exceed the gas's collisions with a site. A star marks what is bound to the surface, and an amorphous face is one small patch, whose sites may not be typical. A product can fall back until its by-product leaves, or until a further step uses it up, which is assumed to take a second. An H atom that splits off an arriving molecule on a metal is assumed not to return. This method's transition states missed our check against measurements: r²SCAN+rVV10 put 18 of 19, mostly of small molecules on silicon and metals, lower against the gas than experiments do, and was off by 0.38 eV on average (76% of their mean size, or 3.7 decades in a rate at 250 °C), and rev-vdW-DF2 by 0.30 eV (59%). A second check judged r²SCAN+rVV10's mean errors by pass marks that we fixed beforehand. Its measurements are mostly of small molecules, and its desorptions mostly of weakly bound ones, near 200 K. The 55 free-energy barriers to desorption from metals were 22% off, mostly too high, which passes, but is no better than guessing one value for all (rev-vdW-DF2 was 30% off, mostly too low, and misses). Without Au and Ag r²SCAN+rVV10's error is 32%, which would miss. The 31 on bare oxides and graphite were 18% off, which passes (rev-vdW-DF2 was 29% off, and misses). The 20 prefactors of desorption were 1.5 decades off, mostly too high, which only just passes, but is no better than guessing one value for all. The 16 free-energy barriers to a first reaction on metals were 26% off, mostly too low, which misses (rev-vdW-DF2 was 26% off, mostly too low, and misses). The 14 free-energy barriers to a layer's decomposition on metals were 51% off, mostly too high, which misses, and is no better than guessing one value for all (rev-vdW-DF2 was 50% off, and misses). The worst was four times too high, in a perfect layer that left its fragments no free site, and 3 more layers gave no value. The 10 chances that a precursor reacts at a collision were 4.2 decades off, too high in 8, which misses, and is no better than guessing one value for all (rev-vdW-DF2 was 4.0 decades off, too high in 8, and misses). About half of those references are our estimates from the dose that saturates a face, whereas the calculation is for its best site. The 12 chances that H₂ or CH₄ reacts at a collision with a metal were 1.6 decades off, too high in 12, which passes (rev-vdW-DF2 was 1.0 decades off, too high in 10, and passes). The 43 full layers' densities were 27% off, which misses. On metals the outcome was right for 42 of 43 molecules that react on heating, and 18 of 27 that leave whole, which misses. Another 5 of its slowest cases hadn't ended. No rate was checked for a precursor of Mo, Ru or Hf, on a native oxide, or for any precursor on a layer. These are calculated steps on ideal slabs, and no forecast of whether or where a film grows, even where the methods agree. A rule that we built on such steps called 22 of 50 published cases of selective deposition rightly (44%), where always saying “no selectivity” gets 25."], "members": [{"member": "H₂ [hydrogen]", "note": "C₃H₉OSi* + H₂ → C₃H₁₀OSi + H*. Its top has no imaginary vibration among the atoms that were moved, so it's very flat, or needs more of the face to move. One of its bonds parts where no saddle was located, so its saddle is that of another stage. An estimate of a top's vibrations is raised by 0.07 eV at 500 K, which is the median excess of the calculated ones in like losses. In r²SCAN+rVV10 its products lie 0.63 eV above that top, which can matter more to its rate. In r²SCAN+rVV10 that rate is 10^-0.6 s⁻¹. The layer is crowded, in that its weakest molecule gains 0.6 eV less than a lone one in r²SCAN+rVV10. Any one molecule's loss can relieve that, so a fast loss may only thin the layer. ", "r²SCAN+rVV10": 1.41, "rev-vdW-DF2": 1.43, "optB88-vdW": 1.47}, {"member": "H₂O [water]", "note": "C₃H₉OSi* + H₂O → C₃H₁₀OSi + OH*. A stretch of its way has no located saddle, and a higher one may lie there. In r²SCAN+rVV10 its products lie 0.41 eV above that top, which can matter more to its rate. In r²SCAN+rVV10 that rate is 10^-2.2 s⁻¹. The layer is crowded, in that its weakest molecule gains 0.6 eV less than a lone one in r²SCAN+rVV10. Any one molecule's loss can relieve that, so a fast loss may only thin the layer. ", "r²SCAN+rVV10": 1.58, "rev-vdW-DF2": 1.71, "optB88-vdW": 1.67}], "agreement": {"margin": 0.05, "all methods": {"on_each_member's_sign": {"agree": 2, "disagree": 0}, "on_each_pair's_order": {"agree": 1, "disagree": 0}}, "rev-vdW-DF2 against r²SCAN+rVV10": {"on_each_member's_sign": {"agree": 2, "disagree": 0}, "on_each_pair's_order": {"agree": 1, "disagree": 0}, "mean_difference": 0.075, "mean_absolute_difference_as_percent_of_the_mean_size": 5.0, "mean_absolute_difference_in_changes_between_members_as_percent_of_their_mean_size": 64.7}, "optB88-vdW against r²SCAN+rVV10": {"on_each_member's_sign": {"agree": 2, "disagree": 0}, "on_each_pair's_order": {"agree": 1, "disagree": 0}, "mean_difference": 0.075, "mean_absolute_difference_as_percent_of_the_mean_size": 5.0, "mean_absolute_difference_in_changes_between_members_as_percent_of_their_mean_size": 17.6}}}]}